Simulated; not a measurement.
{"material": "amorphous SiO₂/largely crystalline HfO₂ with an oxide layer of 75% Lu and 25% Zr", "family": "dipole layers between amorphous silica and largely crystalline hafnia", "design": {"dopant": "Lu", "codopant": "Zr", "share": 25}, "added_cations_1e14_per_cm2": {"Lu": 5.44, "Zr": 1.81}, "method": "Learned potentials made this structure. NEP89 quenched the two films, and PET-MAD relaxed them, and then, with every mass set to 25 u, melted the middle of the stack at 5000 K, held it at 3200 K for 4.5 ps, cooled it to 1400 K in 9 ps and then to 100 K, and relaxed it. r²SCAN at 500 eV (PAW, Γ point, dipole correction) then relaxed it for up to 12 steps, towards 0.12 eV/Å. Atoms tagged 0 stayed where the potentials put them, and those tagged 2 moved as one body. The undoped stacks' and crystalline oxides' values were calculated beforehand in the DFT code, with the same PAW files. A threshold shift is the vacuum step of a blank, which is the same stack with a layer of HfO₂, less this stack's.", "check_against_measurements": "This method missed its check: for six elements, differences between mean shifts were 0.32 V off, where 0.25 was allowed and predicting no change gives 0.44. That supports a large change's direction, and not its size. The other quantities are unchecked. No measured shift was compared for Lu. No measured shift was compared for Zr.", "limits": "There is no silicon channel, gate metal or fixed charge, and the layer was put at the interface by hand. The potentials have no explicit long-range electrostatics. PET-MAD's energies favour large dipoles more than r²SCAN's do, so it probably exaggerates differences between layers. The slab's free faces can set its gap. The melt's height is fixed by an assumed volume for each oxide, which the added thickness mostly repeats.", "note": "This is one small glass. Its step scatters from glass to glass by 0.6 to 1.2 V, depending on the layer, so only the mean of many is a prediction. A state's shares are as the DFT code divides it among the atoms, and another division would give other shares.", "zero_of_the_shifts": "The blank only adds HfO₂ to HfO₂, which should shift nothing, yet its vacuum step lies 0.26 ± 0.05 V from that of the stack with no layer, for an unknown cause. So the zero of these shifts is unsure by about that much, and those from the blank were mostly more negative than the measured ones. This layer's mean shift is negative from the blank and positive from the stack with no layer, so the calculation doesn't show which way it moves a threshold.", "threshold_shift_of_all_cells_V": {"mean": -0.255, "standard_error": 0.071, "cells": 127, "mean_from_the_stack_with_no_layer": 0.009}, "r2SCAN": {"vacuum_step_hafnia_less_silica_eV": -1.448, "slab_gap_eV": 4.074, "highest_filled_state_shares": {"O": 0.89, "Si": 0.01, "Hf": 0.02, "Zr": 0.01, "Lu": 0.07}, "lowest_empty_state_shares": {"O": 0.43, "Si": 0.01, "Hf": 0.16, "Zr": 0.29, "Lu": 0.11}, "threshold_shift_V": -0.381, "largest_force_left_eV_per_angstrom": 0.101, "dopants": {"Lu": {"effective_coordination_number": 5.01, "oxygen_bond_angstrom": 2.195, "share_of_its_oxygens_on_Si": 0.48, "share_of_its_oxygens_on_Hf": 0.56}, "Zr": {"effective_coordination_number": 5.67, "oxygen_bond_angstrom": 2.123, "share_of_its_oxygens_on_Si": 0.23, "share_of_its_oxygens_on_Hf": 0.77}}, "Si_O_Si_bridges": 42, "oxygens_on_one_Si": 12, "O_O_bonds": 0}, "structure_from_the_learned_potentials": {"cell_angstrom": [10.5, 10.5, 29.0], "elements": "O O Si O O Si O O O O Si Si O Si O O Si Si Si O Si O O O Si Si O O O O Si Si O O O O Si O O O O O Si O Si Si O Si O O O O Si O O O O O O O O Si O Si Si Si O O Si O O O O O Hf O O O O O O Hf Hf Hf Hf O Hf Hf O O O O O O O Hf O Hf O O O O O O Hf O Hf Hf O O Hf O Hf O O O O O Hf Hf Hf O O Hf O O O Hf O O O Hf Hf O O Hf O O O O Hf Hf O O O Zr O Lu O Zr O O Lu O O O O Lu Lu O O Lu O O Lu", "tags": "100111001101111001110010100101000110100000010100001100010110011111110101211221212111122111112222212112211222112221221111111122221112212212112222111111111111111111111", "positions_angstrom": [[7.302, 4.988, 10.962], [4.109, 6.675, 7.346], [1.584, 4.051, 7.869], [9.238, 9.992, 12.343], [7.98, 2.681, 12.008], [1.106, 4.485, 10.975], [2.352, 7.379, 5.593], [8.678, 5.124, 7.486], [3.719, 1.761, 10.304], [8.626, 3.29, 9.497], [1.629, 8.667, 6.314], [8.455, 3.836, 11.0], [0.334, 7.89, 12.838], [1.907, 9.265, 9.314], [6.632, 10.495, 12.089], [1.655, 8.47, 7.94], [7.398, 9.168, 8.402], [4.41, 7.05, 12.561], [7.763, 9.59, 11.461], [2.193, 3.515, 11.689], [3.836, 0.393, 6.171], [2.869, 3.189, 7.401], [4.163, 5.752, 13.433], [0.127, 3.354, 7.705], [1.472, 7.549, 11.727], [7.943, 5.652, 6.122], [7.91, 9.407, 5.302], [8.103, 8.01, 11.831], [6.96, 10.434, 7.482], [1.104, 8.503, 10.469], [5.672, 6.67, 7.766], [6.789, 10.482, 5.861], [5.194, 10.15, 5.621], [1.653, 0.397, 9.116], [2.979, 7.802, 12.216], [5.534, 3.272, 6.528], [9.28, 8.366, 12.938], [0.074, 8.82, 5.826], [6.182, 8.06, 8.462], [6.534, 6.389, 6.435], [7.602, 4.289, 5.25], [2.514, 9.981, 5.919], [3.943, 3.288, 6.172], [3.488, 9.542, 9.73], [9.007, 8.393, 6.028], [4.725, 8.986, 14.857], [3.984, 0.674, 7.777], [2.973, 6.073, 6.34], [8.116, 2.613, 7.153], [3.692, 1.853, 5.417], [10.039, 4.198, 11.358], [1.577, 4.36, 9.443], [9.042, 3.619, 8.001], [3.614, 4.779, 5.518], [7.008, 1.477, 5.217], [5.223, 6.645, 11.171], [8.846, 6.849, 5.475], [1.337, 6.007, 11.379], [8.603, 4.311, 15.167], [8.65, 8.45, 7.626], [5.913, 5.393, 8.734], [3.309, 0.626, 9.247], [6.996, 3.001, 16.959], [7.097, 4.16, 15.753], [3.724, 3.012, 11.381], [5.79, 5.301, 10.408], [8.763, 7.998, 14.368], [4.726, 4.107, 10.707], [7.038, 2.917, 5.987], [7.829, 9.706, 9.85], [1.665, 5.462, 7.091], [4.59, 0.122, 14.632], [0.558, 5.896, 23.777], [1.886, 4.948, 14.831], [2.905, 4.141, 19.602], [8.198, 7.638, 21.768], [5.477, 0.642, 21.963], [1.495, 4.11, 18.085], [8.242, 2.386, 23.722], [4.083, 0.409, 17.961], [0.552, 2.396, 23.782], [0.067, 3.984, 15.348], [2.71, 7.658, 19.631], [0.152, 5.852, 18.407], [5.275, 6.04, 18.012], [0.55, 9.399, 23.783], [6.95, 4.137, 23.35], [7.972, 7.554, 19.691], [6.812, 5.693, 19.481], [9.295, 7.478, 18.139], [5.874, 8.815, 16.017], [4.094, 5.95, 20.039], [8.198, 4.135, 21.764], [8.242, 9.383, 23.728], [5.477, 4.142, 21.96], [1.7, 7.648, 23.354], [0.227, 0.644, 21.966], [2.704, 0.568, 19.615], [2.948, 7.653, 21.767], [1.648, 2.317, 19.884], [6.814, 9.411, 19.938], [8.198, 0.634, 21.77], [5.477, 7.645, 21.962], [9.353, 2.448, 20.188], [5.276, 2.264, 18.017], [0.225, 7.647, 21.967], [4.362, 2.393, 22.249], [6.948, 7.638, 23.352], [4.128, 2.236, 19.921], [0.251, 5.921, 16.372], [1.698, 0.647, 23.357], [8.247, 5.882, 23.723], [9.613, 2.392, 22.251], [6.812, 2.46, 19.611], [5.801, 2.39, 23.777], [2.993, 9.398, 23.727], [3.81, 5.762, 16.459], [1.536, 9.369, 19.787], [8.005, 4.109, 19.712], [10.462, 9.369, 18.276], [0.186, 2.474, 18.503], [1.422, 7.656, 17.834], [1.443, 0.541, 17.812], [7.881, 0.685, 19.729], [2.949, 4.145, 21.764], [2.998, 5.897, 23.718], [2.996, 2.4, 23.725], [9.615, 5.891, 22.25], [0.312, 2.716, 13.89], [3.183, 8.602, 15.41], [4.118, 7.75, 18.156], [9.611, 9.394, 22.254], [6.947, 0.637, 23.354], [6.681, 7.708, 18.103], [5.805, 5.891, 23.774], [4.365, 5.894, 22.245], [9.319, 5.916, 20.159], [0.227, 4.142, 21.966], [1.608, 5.924, 19.825], [9.332, 9.284, 20.026], [1.703, 4.145, 23.352], [4.361, 9.394, 22.252], [5.8, 9.39, 23.78], [2.948, 0.651, 21.77], [3.982, 2.421, 16.321], [5.463, 9.335, 18.408], [6.691, 0.536, 17.916], [8.394, 1.081, 16.49], [5.15, 8.175, 13.507], [2.202, 6.673, 15.912], [4.109, 9.434, 20.098], [10.272, 2.355, 16.498], [7.922, 7.814, 16.219], [9.421, 0.772, 18.448], [6.064, 3.611, 14.632], [4.261, 2.608, 12.849], [9.406, 4.172, 18.274], [3.004, 0.613, 16.15], [9.332, 1.571, 13.093], [6.673, 5.607, 16.456], [4.598, 4.14, 18.352], [5.994, 1.467, 13.493], [7.883, 1.195, 14.497], [9.192, 9.558, 16.647], [3.94, 4.118, 14.667]]}, "structure_after_r2SCAN": {"cell_angstrom": [10.5, 10.5, 29.0], "elements": "O O Si O O Si O O O O Si Si O Si O O Si Si Si O Si O O O Si Si O O O O Si Si O O O O Si O O O O O Si O Si Si O Si O O O O Si O O O O O O O O Si O Si Si Si O O Si O O O O O Hf O O O O O O Hf Hf Hf Hf O Hf Hf O O O O O O O Hf O Hf O O O O O O Hf O Hf Hf O O Hf O Hf O O O O O Hf Hf Hf O O Hf O O O Hf O O O Hf Hf O O Hf O O O O Hf Hf O O O Zr O Lu O Zr O O Lu O O O O Lu Lu O O Lu O O Lu", "tags": "100111001101111001110010100101000110100000010100001100010110011111110101211221212111122111112222212112211222112221221111111122221112212212112222111111111111111111111", "positions_angstrom": [[7.437, 4.875, 10.95], [4.109, 6.675, 7.346], [1.584, 4.051, 7.869], [9.507, 9.814, 12.167], [8.15, 2.532, 11.995], [1.32, 4.286, 11.014], [2.352, 7.379, 5.593], [8.678, 5.124, 7.486], [4.038, 1.458, 10.382], [8.716, 3.224, 9.498], [1.629, 8.667, 6.314], [8.597, 3.723, 11.015], [0.563, 7.726, 12.804], [2.092, 9.068, 9.352], [6.884, 10.275, 12.098], [1.655, 8.47, 7.94], [7.398, 9.168, 8.402], [4.625, 6.903, 12.697], [7.994, 9.431, 11.381], [2.428, 3.214, 11.535], [3.836, 0.393, 6.171], [2.869, 3.189, 7.401], [4.232, 5.804, 13.811], [0.127, 3.354, 7.705], [1.757, 7.305, 11.798], [7.943, 5.652, 6.122], [7.91, 9.407, 5.302], [8.376, 7.842, 11.642], [6.96, 10.434, 7.482], [1.426, 8.112, 10.441], [5.672, 6.67, 7.766], [6.789, 10.482, 5.861], [5.194, 10.15, 5.621], [1.822, 0.211, 9.384], [3.22, 7.696, 12.343], [5.534, 3.272, 6.528], [9.516, 8.2, 12.791], [0.074, 8.82, 5.826], [6.182, 8.06, 8.462], [6.534, 6.389, 6.435], [7.602, 4.289, 5.25], [2.514, 9.981, 5.919], [3.943, 3.288, 6.172], [3.71, 9.312, 9.587], [9.007, 8.393, 6.028], [5.386, 8.714, 14.848], [3.984, 0.674, 7.777], [2.973, 6.073, 6.34], [8.116, 2.613, 7.153], [3.692, 1.853, 5.417], [10.224, 3.999, 11.373], [1.624, 4.39, 9.443], [9.042, 3.619, 8.001], [3.614, 4.779, 5.518], [7.008, 1.477, 5.217], [5.284, 6.345, 11.304], [8.846, 6.849, 5.475], [1.676, 5.716, 11.651], [9.249, 4.038, 15.064], [8.65, 8.45, 7.626], [5.913, 5.393, 8.734], [3.481, 0.431, 9.291], [7.676, 2.58, 16.769], [7.766, 3.806, 15.647], [3.994, 2.763, 11.378], [5.909, 5.138, 10.393], [8.908, 7.88, 14.192], [4.932, 3.863, 10.63], [7.038, 2.917, 5.987], [7.932, 9.701, 9.802], [1.665, 5.462, 7.091], [5.284, -0.157, 14.627], [1.34, 5.45, 23.641], [2.534, 4.296, 14.89], [3.632, 3.701, 19.467], [8.98, 7.191, 21.632], [6.26, 0.196, 21.827], [2.209, 3.656, 17.948], [9.025, 1.939, 23.586], [4.809, 0.013, 17.833], [1.335, 1.95, 23.646], [0.688, 3.547, 15.283], [3.449, 7.236, 19.5], [0.912, 5.42, 18.246], [5.988, 5.626, 17.974], [1.333, 8.952, 23.647], [7.733, 3.69, 23.214], [8.724, 7.12, 19.569], [7.587, 5.262, 19.376], [10.02, 7.032, 18.012], [6.545, 8.446, 15.968], [4.861, 5.52, 19.917], [8.98, 3.688, 21.628], [9.025, 8.936, 23.592], [6.26, 3.695, 21.824], [2.482, 7.201, 23.218], [1.01, 0.198, 21.83], [3.468, 0.137, 19.51], [3.73, 7.207, 21.631], [2.411, 1.892, 19.756], [7.583, 8.987, 19.798], [8.98, 0.187, 21.634], [6.26, 7.198, 21.826], [10.132, 2.021, 20.044], [6.022, 1.842, 17.894], [1.008, 7.2, 21.831], [5.144, 1.946, 22.113], [7.731, 7.191, 23.216], [4.903, 1.788, 19.814], [0.953, 5.584, 16.194], [2.48, 0.2, 23.221], [9.03, 5.435, 23.587], [10.396, 1.945, 22.115], [7.59, 2.046, 19.448], [6.584, 1.944, 23.641], [3.776, 8.952, 23.591], [4.443, 5.346, 16.472], [2.294, 8.945, 19.672], [8.793, 3.684, 19.569], [11.213, 8.91, 18.149], [0.934, 2.004, 18.367], [2.151, 7.236, 17.727], [2.152, 0.142, 17.737], [8.626, 0.257, 19.592], [3.731, 3.698, 21.628], [3.781, 5.45, 23.582], [3.778, 1.953, 23.589], [10.398, 5.444, 22.114], [0.757, 2.441, 13.698], [3.862, 8.361, 15.447], [4.868, 7.342, 18.07], [10.394, 8.947, 22.118], [7.729, 0.19, 23.218], [7.412, 7.282, 18.001], [6.587, 5.444, 23.638], [5.148, 5.447, 22.109], [10.109, 5.461, 20.015], [1.01, 3.695, 21.83], [2.379, 5.477, 19.67], [10.108, 8.83, 19.899], [2.485, 3.698, 23.216], [5.143, 8.948, 22.116], [6.583, 8.943, 23.644], [3.731, 0.204, 21.634], [4.69, 2.055, 16.208], [6.202, 8.923, 18.27], [7.435, 0.116, 17.777], [9.112, 0.592, 16.301], [5.628, 7.953, 13.43], [2.931, 6.24, 15.693], [4.876, 9.02, 19.976], [10.98, 1.848, 16.343], [8.626, 7.343, 16.137], [10.135, 0.318, 18.301], [6.696, 3.396, 14.498], [4.616, 2.45, 12.845], [10.142, 3.733, 18.071], [3.644, 0.238, 16.068], [9.754, 1.434, 12.821], [7.342, 5.22, 16.394], [5.341, 3.701, 18.258], [6.51, 1.32, 13.459], [8.47, 0.948, 14.349], [9.976, 9.088, 16.485], [4.572, 3.765, 14.745]]}, "run_times": ["melt and quench of 2 cells with the learned potential PET-MAD, 64 runs (165 atoms): 2,137 to 4,841 s each on 4 vCPUs (AMD EPYC, Intel Xeon).", "r²SCAN relaxation, 127 runs (165 atoms): 140 to 736 s each on 16 vCPUs (AMD EPYC, Intel Xeon).", "HSE06 single point, 4 runs (165 atoms): 404 to 910 s each on 16 vCPUs (AMD EPYC, Intel Xeon)."]}